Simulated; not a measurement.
{"material": "amorphous Zr₅₀Bi₂₈Ti₂₂ oxide", "nominal_atomic_percent": {"Bi": 9.79, "O": 65.03, "Ti": 7.69, "Zr": 17.48}, "how_its_cells_were_made": "The learned potential PET-MAD-S 1.6 cooled 6 melts of about 102 atoms (starting temperature 3700 to 4300 K) at 82 to 95 K/ps, with its pressure corrected to DFT's, to 45% of their starting temperature, and then to 300 K in a few ps. VASP, in r²SCAN+rVV10 without spin, then relaxed each glass's atoms and volume at 0 K. Springs kept the hot anions from pairing. So fast a quench leaves more disorder than a real glass has, and the composition may really crystallise or unmix.", "cells": 6, "density": {"method": "The volume that VASP's r²SCAN+rVV10 gave after the learned potential's quench.", "known_error": "It was 4% from the measured density (root mean square) in 45 oxide glasses and dense films.", "g_per_cm3": 6.16}, "thermal_conductivity": {"method": "Calculated by the harmonic theory of Allen and Feldman, in r²SCAN+rVV10 without spin, by our plane-wave PAW DFT code. That relaxed each cell's atoms again at its volume, to 0.003 eV/Å, and found its force constants by perturbation theory, at 500 eV and Γ. They were interpolated to 4×4×4 wavevectors, with the long-ranged forces of the Born charges. A mode's diffusivity sums its couplings to the others by the heat flux, and we gave that sum's delta function a Gaussian's standard deviation of 1 to 1.1 meV, which is four spacings of the lower half of the modes. The modes have Bose–Einstein statistics, and the structure is frozen at every temperature. Anharmonicity, the long free paths of sound waves, any electrons' heat and a film's interfaces are left out.", "known_error": "It usually reads low, and it failed its check on films. For about 55 bulk oxide glasses at room temperature, it gave a median 0.8 of the measured value, and 0.65 to 1.1 for eight in ten. About a quarter of those were measured as diffusivities, which we multiplied by our own heat capacities. For 19 oxide and nitride films the median was 0.8 too, but that range was 0.5 to 1.6, and it predicted the changes between one laboratory's films no better than assuming none. In–Zn and In–Ga–Zn oxides read 0.45 to 0.75, and no oxide of Hf or Zr could be checked. Other temperatures are nearly unchecked, and the cold values can be much lower still, as Si₃N₄'s was at 100 K.", "numerical_tests": "In tests on three to fourteen oxide cells each, other k-points, a higher cutoff or HSE06 moved the value at 300 K by under 2%. Twice the atoms moved Al₂O₃'s by 2%, and SiO₂'s by −1 ± 8%. VASP's force constants, with our own sum, agreed within 3% in two cells.", "cautions": ["Some of these results are doubtful; see the notes after them."], "at_300_k_w_per_m_k": 0.793, "its_standard_error_over_the_cells": 0.02, "by_cell_at_300_k_w_per_m_k": {"1": 0.814, "2": 0.812, "3": 0.786, "4": 0.719, "5": 0.769, "6": 0.859}, "thermal_diffusivity_at_300_k_mm2_per_s": 0.337, "by_temperature_w_per_m_k": {"100 K": 0.368, "150 K": 0.529, "200 K": 0.649, "250 K": 0.733, "300 K": 0.793, "400 K": 0.867, "500 K": 0.908, "600 K": 0.932}, "notes_on_the_results": {"cautions": ["In cell 1, some interpolated modes away from Γ are imaginary, and are left out."]}}, "minimum_thermal_conductivity": {"method": "Cahill and Pohl's formula, for comparison, with the speeds of sound from Voigt's averages of VASP's r²SCAN+rVV10 elastic constants. For those a learned potential proposed how the ions follow a strain.", "known_error": "For about 75 oxides and nitrides, the value at 300 K was a median 1.0 times the measured one, and 0.7 to 1.6 for eight in ten. Such cells' Young's moduli average about a fifth under the measured ones, so the speeds are probably a tenth low.", "longitudinal_and_transverse_speeds_km_per_s": [4.66, 2.47], "at_300_k_w_per_m_k": 0.85, "at_high_temperature_w_per_m_k": 0.94}, "thermodynamics": {"method": "Our harmonic sums over the same r²SCAN+rVV10 modes of our DFT code, at constant volume.", "known_error": "They weren't checked against measurements. They leave out anharmonicity, expansion, the glass transition and the configurational entropy.", "heat_capacity_j_per_g_k": {"100 K": 0.162, "150 K": 0.242, "200 K": 0.304, "250 K": 0.35, "300 K": 0.382, "400 K": 0.422, "500 K": 0.445, "600 K": 0.459}, "vibrational_entropy_at_300_k_j_per_k_and_mole_of_atoms": 21.0, "zero_point_energy_mev_per_atom": 64.7}, "vibrations": {"method": "Our sums over the same harmonic r²SCAN+rVV10 modes and Allen–Feldman diffusivities of our DFT code, with the cells pooled. A participation ratio is 1 where all atoms share a mode's energy equally.", "known_error": "They weren't checked against measurements. In four cells of various glasses, VASP's wavenumbers agreed within about 5 cm⁻¹ (root mean square). So small a cell describes the lowest band poorly, and overstates a localised mode's participation ratio.", "columns": ["per cent of the modes", "their mean diffusivity in mm²/s", "per cent of the conductivity at 300 K", "their mean participation ratio at Γ", "per cent of the infrared intensity at Γ, by the Born charges of every cell"], "by_wavenumber_per_cm": {"0 to 50": [2.8, 0.597, 6.3, 0.12, 0.3], "50 to 100": [8.5, 0.35, 11.3, 0.17, 1.2], "100 to 150": [8.3, 0.359, 11.1, 0.32, 2.4], "150 to 200": [8.8, 0.367, 11.6, 0.37, 3.6], "200 to 250": [8.9, 0.351, 10.8, 0.39, 7.6], "250 to 300": [8.5, 0.338, 9.5, 0.42, 10.3], "300 to 350": [8.2, 0.315, 8.1, 0.41, 12.7], "350 to 400": [7.6, 0.315, 7.0, 0.39, 13.7], "400 to 450": [7.6, 0.298, 6.2, 0.36, 12.8], "450 to 500": [7.2, 0.279, 5.1, 0.33, 10.3], "500 to 550": [5.8, 0.294, 4.0, 0.32, 8.5], "550 to 600": [4.8, 0.289, 2.9, 0.29, 5.1], "600 to 650": [3.7, 0.323, 2.3, 0.28, 3.7], "650 to 700": [3.1, 0.333, 1.7, 0.27, 3.0], "700 to 750": [3.1, 0.255, 1.2, 0.21, 2.3], "750 to 800": [2.0, 0.19, 0.5, 0.14, 1.5], "800 to 850": [1.1, 0.133, 0.2, 0.08, 0.8], "850 to 900": [0.2, 0.042, 0.0, 0.06, 0.1]}}, "dielectric_response": {"method": "Perturbation theory in r²SCAN+rVV10 by our DFT code, on a shifted 2×2×2 mesh, with the ions' part from the harmonic modes at Γ. One soft mode can dominate that part in a cell, so these are medians over every cell.", "known_error": "These weren't themselves checked against measurements. In 356 oxide cells both constants were a median 2% above those of a method in VASP, whose static constant erred by about 25% against measured oxides. That one was 1.6 to 1.8 times too high for five of nine films with much La or Zr, and only 0.4 to 0.6 of the four highest measured constants, those of Nb₂O₅, SrTa₂O₆, LaLuO₃ and a bismuth borate.", "electronic_dielectric_constant": 5.05, "static_dielectric_constant": 26.2, "mean_born_charges_e": {"Bi": 4.28, "O": -2.62, "Ti": 4.83, "Zr": 5.23}}, "run_times": ["r²SCAN+rVV10 relaxation, perturbation theory with a field and Allen–Feldman sums in our DFT code, 6 runs (97 to 103 atoms): 585 to 832 s each on 16 vCPUs (AMD EPYC)."]}